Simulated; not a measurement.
{"formula": "Ce2MnO2Te2", "space_group": "C2/m", "property": "magnetic ground state among collinear orders", "method": {"name": "r²SCAN", "program": "dft", "known_error": "On compounds of Ce, Yb and the actinides in our tests, it told rightly whether a magnet has a net moment or is an antiferromagnet in 29 of 41, and gave moments to 30 of 43 that have no magnetic order. Its competing phases and elements may have used any of our builds. Put on one zero, their energies agreed within 0.13 meV per atom in nine of ten, but about one magnetic run in fifty ended in another state."}, "notes": ["The moments are spins alone, and a site's is that within a sphere whose radius is about 0.4 of its atom's shortest bond.", "The values with spin–orbit coupling rest on a further run, with no atom moved and the spins started along c. All the others leave it out. A small change in Ce's spin doesn't show that the coupling matters little.", "r²SCAN leaves the 4f electron of trivalent Ce at the Fermi level, which can make an insulator a metal. A partly filled 4f shell has several states in r²SCAN, and a calculation can end in one that is up to 0.1 eV per atom above the lowest.", "Beside the open 4f shell of trivalent Ce, Eu or Yb, the gap in r²SCAN usually opens at the 4f levels, and was 4 to 8 times too narrow in our tests on five oxides.", "The moment on Ce is the spin alone, without the orbital moment, which opposes the spin and is usually larger."], "caution": "Some of these results are doubtful; see the notes after them.", "values": {"magnetic_order": "antiferromagnetic", "kind_of_order_is_decided_in_this_method": true, "net_moment_μB_per_formula_unit": 0.0, "site_moments_μB": {"Ce": [0.94, -0.94], "Mn": [3.94, -3.94], "O": [0.03, -0.03]}, "with_spin_orbit": {"sizes_of_spin_moments_μB": {"Ce": 0.93, "Mn": 3.94}}, "without_it_on_the_same_k_points": {"sizes_of_spin_moments_μB": {"Ce": 0.94, "Mn": 3.94}}, "list_of_orders": [{"order": "the ground state's order (spins opposed in all of the Mn–Mn pairs at 4.07 Å, half at 6.28 Å, half at 7.02 Å, none of the Ce–Ce pairs at 4.21 Å and all of the Ce–Mn pairs at 3.60 Å)", "energy_meV_per_magnetic_atom": -3.8}, {"order": "spins opposed in all of the Mn–Mn pairs at 4.07 Å, half at 6.28 Å, half at 7.02 Å, all of the Ce–Ce pairs at 4.21 Å and none of the Ce–Mn pairs at 3.60 Å", "energy_meV_per_magnetic_atom": -1.4}, {"order": "spins opposed in none of the Mn–Mn pairs at 4.07 Å, all at 6.28 Å, all at 7.02 Å, none of the Ce–Ce pairs at 4.21 Å and none of the Ce–Mn pairs at 3.60 Å", "energy_meV_per_magnetic_atom": -0.3}, {"order": "parallel spins", "energy_meV_per_magnetic_atom": 0}, {"order": "Ce opposed to Mn (spins opposed in none of the Mn–Mn pairs at 4.07 Å, none at 6.28 Å, none at 7.02 Å, none of the Ce–Ce pairs at 4.21 Å and all of the Ce–Mn pairs at 3.60 Å)", "energy_meV_per_magnetic_atom": 5.7}]}, "structure": {"cell": {"a": 11.856, "b": 4.071, "c": 7.671, "beta": 122.54}, "sites": [["Ce", "4i", 0.1944, 0, 0.7673], ["Mn", "2a", 0, 0, 0], ["O", "4i", 0.1961, 0, 0.0748], ["Te", "4i", 0.4366, 0, 0.6757]], "relaxed_in": "r²SCAN", "starting_structure": "a calculated one from the Alexandria database"}, "ground_state": {"method": "r²SCAN", "program": "dft", "energy_above_hull_meV_per_atom": 44}, "notes_on_the_results": {"notes": ["By their coarse meshes of k-points, the list's energies can be several meV off.", "Mn spins are opposed in all of the Mn–Mn pairs at 4.07 Å. Ce spins are opposed in half of the Ce–Ce pairs at 3.68 Å and in all at 4.07 Å.", "This is the lowest state found from 13 collinear starts. The list's distances and energies, per Ce or Mn atom, are from rougher runs with fewer k-points, on the structure relaxed from parallel spins. With the two compared states relaxed and with the full k-points, this state lies 3.2 meV per Ce or Mn atom below parallel spins. The list leaves out further states, from +0.2 up."]}}